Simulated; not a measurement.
{"fragment": "CHNH", "formula": "CH2N", "face": "η₂-CuAl(001)", "about": "Part of a network of reactions for the thermal atomic layer deposition of CuAl on itself. The slab was cut from the crystal at rev-vdW-DF2's lattice (a = 12.064, b = 4.085, c = 6.914 Å), and is 11.3 Å thick, with its lowest 70% of atoms held and Al and Cu outermost. That cell is monoclinic, with β = 124.9°. In rev-vdW-DF2 it had the lowest surface energy of 43 endings of 6 low-index faces that aren't polar, each in its smallest cell, at chemical potentials midway between those of the film's equilibria with its two neighbouring solids. In rev-vdW-DF2's tests of this slab with Cl, CO and an adatom, a finer k-mesh than the energies' moved an energy of adsorption by up to 0.02 eV (1.6%), a wider cell (where the site was the same) by 0.01 eV (1.1%), and more held layers by 0.05 eV (3.6%), where the percentages are of those energies' mean size. The film is taken to be this form of the crystal, though it may grow in another, or be amorphous.", "method": "Plane-wave PAW DFT. rev-vdW-DF2 made the structures and vibrations, from starts that learned potentials proposed, and r²SCAN+rVV10, optB88-vdW and RPBE are single points on those structures. optB88-vdW is close kin to rev-vdW-DF2, so their agreement shows little, and RPBE has no dispersion, so it binds large fragments too weakly. A star marks what is adsorbed. Each fragment is alone in its cell on a clean face, where a film that grows is crowded and rough. Energies are electronic, with no zero-point energy unless they say so. The slab is Al60Cu55, with its lowest 80 atoms held, in a cell of 1.23 nm² by 27.5 Å, with a dipole correction. Its k-mesh is 2×2 shifted for structures and 3×3 shifted for energies, which are extrapolated from a Gaussian smearing of 0.2 eV. Each energy had a search for lower electronic states. rev-vdW-DF2's also tested for a magnet, and the other methods have spin only where it found one. Free molecules and solids were relaxed in rev-vdW-DF2 too, in cells and meshes of their own, and each method has one cutoff for them and the slab. Atoms count as bonded within 1.22 times the sum of their covalent radii plus 0.1 Å, and hollows of different stacking aren't told apart. Wavenumbers are with the slab held still, so by the reduced mass the stretch of a bond to one of its atoms is too low, by up to about half where that atom is much the lighter.", "search": "The learned potential PET-MAD relaxed 40 starts, which were made by docking it at random sites. It then tried 16 changes to the lowest. Another learned potential relaxed 96 more starts. DFT relaxed 4 of the proposed structures.", "known_errors": ["Against 9 binding energies of H, O and small molecules on Ru, Rh and Ir, derived from measurements, the mean absolute error was 0.33 eV (29% of the mean size) in rev-vdW-DF2, 0.49 (43%) in r²SCAN+rVV10, 0.33 (29%) in optB88-vdW and 0.29 (25%) in RPBE. In rev-vdW-DF2, all of them were too strong. RPBE's error is mostly that of NH₃ and two alkanes, which it binds too weakly or not at all. In rev-vdW-DF2, 7 differences between them of over 0.2 eV (0.61 on average) were 25% off, and 100% had the right sign. So rev-vdW-DF2 missed our pass mark (0.2 eV and 25%, with differences under 50% off and 85% right in sign). Trends between faces are barely tested. No measured case had a halogen, a precursor or a large ligand, or was on Mo or a compound.", "A random 75 early fragments were searched again, about three times as hard and from another seed. In rev-vdW-DF2 that found a state over 0.1 eV lower (3% of a mean formation energy) in 6 of them, by at most 0.8 eV. The larger ones among them had had about 50 to 65 starts on PET-MAD, where later ones have 112."], "formation_energy_eV": {"reaction": "CH4(g) + NH3(g) → CHNH* + 2.5 H2(g)", "rev-vdW-DF2": 0.91, "r²SCAN+rVV10": 1.15, "optB88-vdW": 0.75, "RPBE": 1.49, "range": "0.74 eV, 69% of their mean size (0.40 eV without RPBE)", "signs": "agree"}, "in_rev-vdW-DF2": {"bonded": "C to 1 Al; N to 1 Al", "bonds_to_the_slab_Å": {"C1–Al(s)": [2.02], "N3–Al(s)": [1.96]}, "own_bonds_Å": {"C1–H2": 1.1, "C1–N3": 1.31, "N3–H4": 1.03}, "bader_charge_e": -1.0, "bader_charges_e": {"C1": 0.01, "H2": 0.02, "N3": -1.38, "H4": 0.36}, "work_function_eV": {"clean": 4.09, "with_it": 3.73}, "largest_move_of_a_slab_atom_Å": 0.4, "poses_and_their_eV_above_it_on_the_structures_mesh": [["C to 1 Al; N to 1 Al", 0.0], ["C to 1 Al and 1 Cu; N to 2 Al", 0.26], ["C to 2 Al; N to 1 Al and 1 Cu", 0.41], ["C to 2 Al and 1 Cu; N to 1 Al and 1 Cu", 0.86]], "structure_Å": "C1 0.00 0.00 1.89; H2 -0.04 -0.43 2.90; N3 -0.13 1.31 1.82; H4 -0.26 1.79 2.72; Al(s) 0.12 -1.16 0.24; Al(s) -0.09 2.31 0.14"}, "run_times": ["a search for a fragment's poses with the learned potential PET-MAD (119 atoms): 173 s on 16 vCPUs (AMD EPYC).", "relaxations with a learned potential, and not DFT (119 atoms): 14 s on one shared H100.", "rev-vdW-DF2 relaxation of a slab, 5 runs (115 to 119 atoms): 87 to 258 s each on 16 vCPUs (AMD EPYC, Intel Xeon).", "rev-vdW-DF2 single point on a slab, with a search for lower electronic states, 3 runs (115 to 119 atoms): 61 to 696 s each on 16 vCPUs (AMD EPYC, Intel Xeon).", "r²SCAN+rVV10 single point on a slab, with a search for lower electronic states, 2 runs (115 to 119 atoms): 171 to 209 s each on 16 vCPUs (AMD EPYC).", "optB88-vdW single point on a slab, with a search for lower electronic states, 2 runs (115 to 119 atoms): 189 to 266 s each on 16 vCPUs (Intel Xeon).", "RPBE single point on a slab, with a search for lower electronic states, 2 runs (115 to 119 atoms): 43 to 50 s each on 16 vCPUs (AMD EPYC).", "rev-vdW-DF2 force constants of an adsorbate by finite differences in the DFT code (119 atoms): 938 s on 16 vCPUs (AMD EPYC)."]}